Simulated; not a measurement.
{"formula": "La3CuGeSe7", "space_group": "P6_3", "property": "a calculation that gave no result", "of": "a U for most anions' p and metals' d shells, and the gap", "method": {"name": "ACBN0, starting from the crystal as relaxed in r²SCAN+rVV10", "program": "Octopus 16.4", "in_general": "ACBN0 gives most anions' p shells and most metals' filled or filling d shells a U, from their Hartree–Fock energy, self-consistently in PBEsol without spin–orbit coupling. Its orbitals aren't orthogonalised, which can change gaps by 1 eV. A magnet starts from its ground state's order, and its orbitals' states aren't searched. On 67 crystals, four magnetic, our tests missed measured gaps by 0.5 eV on average, and by up to 2.4. Our own scripts read the gaps from them."}, "notes": ["Its times may leave out other runs that it had begun."], "structure": {"cell": {"a": 10.718, "c": 6.154}, "sites": [["La", "6c", 0.1306, 0.3562, 0], ["Cu", "2a", 0, 0, 0.0274], ["Ge", "2b", "1/3", "2/3", 0.4147], ["Se", "2b", "1/3", "2/3", 0.7924], ["Se", "6c", 0.0926, 0.2524, 0.5165], ["Se", "6c", 0.1006, 0.5797, 0.2644]], "relaxed_in": "r²SCAN+rVV10", "starting_structure": "a measured one from the Crystallography Open Database"}, "notes_on_the_results": {"notes": ["The calculation was stopped at our limit on time or memory, which doesn't show that ACBN0 fails here."]}, "run_times": {"this_calculation": ["Octopus, PBEsol ACBN0 self-consistent DFT+U ground state, unfinished (24 atoms, 16 k-points, 36×64×64 real-space grid): 5.8 h on 32 vCPUs (Intel Xeon)."]}}